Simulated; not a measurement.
{"formula": "Y2RuB10", "space_group": "Pbam", "property": "optical response and colour of a metal", "method": {"name": "r²SCAN", "program": "dft", "known_error": "In our tests on 21 metals, its reflectance near 633 nm missed the measured one by 4 percentage points in the median, but by 19 to 28 in copper, TiN and AuAl₂, and in an earlier test by 38 in VN."}, "notes": ["The spectrum is that of independent particles, without local fields or spin–orbit coupling. The free electrons' damping isn't calculated, but taken as 0.1 eV. The transitions between bands are smeared by 0.1 eV, and their lifetimes, which would smooth peaks and dips, are left out.", "A reflectance is a flat surface's at normal incidence, and the colour is that of its mirror reflection in daylight. They and ε are means over polarisations. The film is free-standing and has that mean ε, and the sunlight is AM1.5G. The sphere is far smaller than the wavelength, and a value for a range is a mean over photon energy.", "The lowest plasmon is taken as the first energy at which ε₁ rises through zero with an ε₂ under 2, or under 5 if that zero is sharp. The strongest peak of energy loss can lie far higher. Over 8 eV ε₁ often grazes zero, so the plasmon can be many eV wide, and another zero could have counted. Its energy hasn't been tested against measurement."], "structure": {"cell": {"a": 5.696, "b": 11.304, "c": 4.164}, "sites": [["Y", "4g", 0.2247, 0.3708, 0], ["Ru", "2b", 0, 0, 0.5], ["B", "4h", 0.0573, 0.1923, 0.5], ["B", "4h", 0.1204, 0.5415, 0.5], ["B", "4h", 0.1347, 0.6976, 0.5], ["B", "8i", 0.2229, 0.1186, 0.2003]], "relaxed_in": "r²SCAN", "starting_structure": "a calculated one from the Alexandria database"}, "values": {"unscreened_plasma_energy_of_free_electrons_eV": 2.48, "least_unscreened_plasma_energy_over_polarisations_eV": 2.11, "polarisation_of_plasmon_and_onset": "along c", "lowest_plasmon_eV": 20.63, "interband_onset_eV": null, "reflectance_percent": {"450 nm": 38, "550 nm": 37, "633 nm": 37, "650 nm": 37}, "permittivity_at_633_nm": {"ε1": 8.9, "ε2": 11}, "interband_ε2": {"0.5 eV": 3.7, "0.75 eV": 4.9, "1 eV": 7.4, "1.25 eV": 15, "1.5 eV": 15, "2 eV": 10, "3 eV": 11, "5 eV": 9.5}, "colour_CIELAB": {"L*": 68, "a*": 0, "b*": 0, "C*": 0}, "sunlight_absorbed_by_an_opaque_piece_percent": 60, "daylight_through_a_10_nm_film_percent": 37, "width_of_hyperbolic_range_eV": 0.05, "absorption_of_a_small_sphere_in_water_um2_per_um3": {"400 to 700 nm": 11, "700 to 1350 nm": 4.8}, "mean_interband_ε2_from_800_to_2500_nm": 9.4}, "ground_state": {"method": "r²SCAN", "program": "dft", "energy_above_hull_meV_per_atom": 28, "magnetic_order": "none"}, "notes_on_the_results": {"notes": ["The free electrons' plasma energy is 2.48 eV (2.1 along a, 2.2 along b and 3.1 along c). The plasmon is given for light polarised along c, where the crystal conducts best. That polarisation's ε₁ first rises through zero at 0.73 eV, but with an ε₂ of 7.1 that is too damped to count as a plasmon. The lowest zero that is sharp, or has little loss, is the plasmon at 20.63 eV.", "Up to 8 eV, the mean ε₂ of the transitions between bands has a local peak of 16 at 1.4 eV. For light polarised along c, the ε₂ of the transitions between bands is already over 1 at 0.3 eV, the lowest energy that is looked at, so no onset is given. A clear window, in which it stays under 1 just above the plasmon, is looked for only where the plasmon lies under 5 eV.", "At 633 nm, depending on the polarisation, it reflects 41% along a, 39% along b and 32% along c, a contrast of 9 points.", "The absorption of a small sphere of it in water has no strong, clear peak between 0.5 and 5 eV, but rises to 38 μm² per μm³ by 5 eV. The sphere's plasmon needs ε₁ near −3.5 and a small ε₂.", "From 0.55 eV to 0.60 eV the crystal is hyperbolic: ε₁ is negative for one polarisation and positive for another, and in both larger in size than ε₂. The loss matters least at 0.57 eV, where ε is 6.3 + 4.7i along a, 6.2 + 5.4i along b and −12 + 10i along c. Its lower end is set by the positive ε₁, and just beyond it ε is 4.4 + 5.1i along a. Its upper end is set by the negative ε₁, and just beyond it ε is −8.6 + 9.0i along c."]}, "run_times": {"this_property": ["r²SCAN single point with independent-particle optics (26 atoms, 216 k-points, 190 bands, k·p interpolation between the k-points): 51 s on 16 vCPUs (AMD EPYC)."]}}